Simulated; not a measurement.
{"formula": "Bi2OSe2", "space_group": "Ibam", "property": "infrared spectrum", "method": {"name": "r²SCAN, from the harmonic vibrations at Γ and the Born charges", "program": "dft", "known_error": "In our tests of r²SCAN on 200 measured infrared and Raman lines of 41 crystals, half of the frequencies were within 1.6% and nine in ten within 7%, soft ones worst, but no intensity was compared with a measurement."}, "notes": ["By symmetry, the optical modes are 4Ag + 5B1g + 3B2g + 3B3g, seen in Raman spectra alone; 2B1u + 4B2u + 4B3u, seen in infrared spectra alone; and 2Au, seen in neither.", "Only a few kinds of bond are examined in naming a mode's motion, so it may also stretch others.", "The lines are at their harmonic, transverse frequencies, and a negative one is imaginary. Stability away from Γ wasn't calculated. Intensities are areas, averaged over directions and for a mole of the formula as it's written. A relative one has the largest as 100, and is null where symmetry forbids the line. Brackets give the direction of the field that is absorbed. Only the main shares of the kinetic energy are given.", "The values leave out spin–orbit coupling.", "The remaining notes are on the crystal's structure and ground state.", "Without spin–orbit coupling, the gap in r²SCAN of a compound of Pb, Bi or Po can be far wider than the real one, as it is in PbTe and Bi₂Te₃.", "With spin–orbit coupling a gap in r²SCAN is usually too narrow, so it needn't be nearer the real one than the gap without."], "caution": "Some of these results are doubtful; see the notes after them.", "structure": {"cell": {"a": 7.041, "b": 11.72, "c": 5.87}, "sites": [["Bi", "8j", 0.2162, 0.0893, 0], ["O", "4a", 0, 0, 0.25], ["Se", "8j", 0.1518, 0.3676, 0]], "relaxed_in": "r²SCAN", "starting_structure": "a calculated one from the Alexandria database"}, "values": {"infrared_active_lines": 10, "strongest_line_cm-1": null, "as_calculated_for_the_unstable_structure": {"strongest_line_cm-1": 364, "its_intensity_km_per_mol": 1460, "total_intensity_km_per_mol": 5228, "highest_polar_longitudinal_frequency_cm-1": 447, "lines": [{"frequency_cm-1": -64, "symmetry": "B1u (∥ c)", "relative_intensity": 83, "raman_active": false, "kinetic_energy": "Se 69%, Bi 29%"}, {"frequency_cm-1": 13, "symmetry": "B2g", "relative_intensity": null, "raman_active": true, "kinetic_energy": "Bi 100%"}, {"frequency_cm-1": 40, "symmetry": "B3u (∥ a)", "relative_intensity": 47, "raman_active": false, "kinetic_energy": "Se 51%, Bi 46%"}, {"frequency_cm-1": 42, "symmetry": "B2u (∥ b)", "relative_intensity": 0, "raman_active": false, "kinetic_energy": "Bi 97%"}, {"frequency_cm-1": 44, "symmetry": "B3g", "relative_intensity": null, "raman_active": true, "kinetic_energy": "Bi 64%, Se 36%"}, {"frequency_cm-1": 48, "symmetry": "B1g", "relative_intensity": null, "raman_active": true, "kinetic_energy": "Bi 100%"}, {"frequency_cm-1": 78, "symmetry": "Ag", "relative_intensity": null, "raman_active": true, "kinetic_energy": "Bi 88%"}, {"frequency_cm-1": 78, "symmetry": "B1g", "relative_intensity": null, "raman_active": true, "kinetic_energy": "Bi 79%, Se 21%"}, {"frequency_cm-1": 83, "symmetry": "B3g", "relative_intensity": null, "raman_active": true, "kinetic_energy": "Se 64%, Bi 36%"}, {"frequency_cm-1": 84, "symmetry": "B3u (∥ a)", "relative_intensity": 2, "raman_active": false, "kinetic_energy": "Bi 56%, Se 44%"}, {"frequency_cm-1": 91, "symmetry": "B2u (∥ b)", "relative_intensity": 13, "raman_active": false, "kinetic_energy": "Se 84%"}, {"frequency_cm-1": 112, "symmetry": "Au", "relative_intensity": null, "raman_active": false, "kinetic_energy": "Bi 100%"}, {"frequency_cm-1": 114, "symmetry": "B1g", "relative_intensity": null, "raman_active": true, "kinetic_energy": "Se 93%"}, {"frequency_cm-1": 117, "symmetry": "B2g", "relative_intensity": null, "raman_active": true, "kinetic_energy": "Se 99%"}, {"frequency_cm-1": 119, "symmetry": "Ag", "relative_intensity": null, "raman_active": true, "kinetic_energy": "Se 81%, Bi 19%"}, {"frequency_cm-1": 123, "symmetry": "Au", "relative_intensity": null, "raman_active": false, "kinetic_energy": "Se 100%"}, {"frequency_cm-1": 132, "symmetry": "Ag", "relative_intensity": null, "raman_active": true, "kinetic_energy": "Bi 70%, Se 30%"}, {"frequency_cm-1": 142, "symmetry": "B2u (∥ b)", "relative_intensity": 25, "raman_active": false, "kinetic_energy": "Se 86%"}, {"frequency_cm-1": 149, "symmetry": "Ag", "relative_intensity": null, "raman_active": true, "kinetic_energy": "Se 78%, Bi 22%"}, {"frequency_cm-1": 164, "symmetry": "B3u (∥ a)", "relative_intensity": 7, "raman_active": false, "kinetic_energy": "Se 70%, Bi 28%"}, {"frequency_cm-1": 174, "symmetry": "B1g", "relative_intensity": null, "raman_active": true, "kinetic_energy": "Se 85%"}, {"frequency_cm-1": 273, "symmetry": "B2g", "relative_intensity": null, "raman_active": true, "kinetic_energy": "O 99%", "motion": "stretches Bi–O"}, {"frequency_cm-1": 282, "symmetry": "B1u (∥ c)", "relative_intensity": 73, "raman_active": false, "kinetic_energy": "O 95%", "motion": "stretches Bi–O"}, {"frequency_cm-1": 308, "symmetry": "B2u (∥ b)", "relative_intensity": 8, "raman_active": false, "kinetic_energy": "O 94%", "motion": "stretches Bi–O"}, {"frequency_cm-1": 354, "symmetry": "B3g", "relative_intensity": null, "raman_active": true, "kinetic_energy": "O 100%", "motion": "stretches Bi–O"}, {"frequency_cm-1": 364, "symmetry": "B3u (∥ a)", "relative_intensity": 100, "raman_active": false, "kinetic_energy": "O 92%", "motion": "stretches Bi–O"}, {"frequency_cm-1": 407, "symmetry": "B1g", "relative_intensity": null, "raman_active": true, "kinetic_energy": "O 100%", "motion": "stretches Bi–O"}]}}, "ground_state": {"method": "r²SCAN", "program": "dft", "energy_above_hull_meV_per_atom": 102, "magnetic_order": "none"}, "notes_on_the_results": {"notes": ["The second strongest line, at 64i cm⁻¹, is 83% as strong as the strongest, so a small error could make them change places. No line or strength counts as a value, since the structure is unstable.", "The Born charges, as means over directions and each element's atoms, are 5.59 for Bi, −3.67 for O and −3.76 for Se. A line's dipole needn't follow from the mean Born charges, since their principal values run from 4.26 to 6.85 for Bi, from −5.46 to −0.86 for O and from −4.49 to −2.56 for Se.", "An imaginary frequency means that in r²SCAN the crystal would distort along that vibration. Moving the atoms along the vibration at 64i cm⁻¹ would lower the space group to Iba2.", "The remaining notes are on the crystal's structure and ground state.", "Another structure of this formula, one from the Materials Project in space group P4/nmm, lies 72 meV per atom below the crystal."]}, "run_times": {"this_property": ["r²SCAN DFPT Γ-point phonons, permittivity and Born charges with their ground state (10 atoms, 120 k-points, 640-point k-mesh for the density and further k-points of its own for the field's response): 3.0 min on 16 vCPUs (Intel Xeon)."]}}